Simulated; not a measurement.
{"formula": "Rb3Cd2SnF9", "space_group": "P-3m1", "property": "effective masses", "method": {"name": "r²SCAN without spin–orbit coupling or phonons, as the bare bands' conductivity masses, averaged over each edge's carriers at 300 K", "program": "The DFT code and BoltzTraP2 26.3.1", "known_error": "In our tests against HSE06 with spin–orbit coupling, r²SCAN's mean masses were 8% off for the electrons of 12 semiconductors and 13% off for the holes of nine, which were mostly too light."}, "notes": ["A carrier's mass is the harmonic mean over directions.", "The distance to the next band is the least at one k-point, among the states within 0.1 eV of the edge.", "The remaining notes are on the crystal's structure and ground state.", "The gap of a halide in r²SCAN is typically 25 to 35% too narrow, by our tests."], "structure": {"cell": {"a": 6.351, "c": 7.838}, "sites": [["Rb", "1a", 0, 0, 0], ["Rb", "2d", "1/3", "2/3", 0.3233], ["Cd", "2d", "1/3", "2/3", 0.8406], ["Sn", "1b", 0, 0, 0.5], ["F", "3e", 0.5, 0, 0], ["F", "6i", 0.1699, 0.8301, 0.6766]], "relaxed_in": "r²SCAN", "starting_structure": "a calculated one from the Alexandria database"}, "values": {"electron_mass_mₑ": 0.52, "electron_masses_by_direction_mₑ": {"in the ab plane": 0.54, "along c": 0.48}, "electron_density_of_states_mass_mₑ": 0.51, "effective_density_of_conduction_states_at_300_K_per_cm3": 9.1e+18, "conduction_bottom_at": "A", "distance_to_the_next_conduction_band_eV": 1.82, "hole_mass_mₑ": 1.6, "hole_masses_by_direction_mₑ": {"in the ab plane": 1.3, "along c": 2.4}, "hole_density_of_states_mass_mₑ": 2.5, "effective_density_of_valence_states_at_300_K_per_cm3": 9.9e+19, "valence_top_at": "H", "distance_to_the_next_valence_band_eV": 2.87}, "ground_state": {"method": "r²SCAN", "program": "dft", "energy_above_hull_meV_per_atom": 55, "magnetic_order": "none"}, "run_times": {"this_property": ["r²SCAN single point with band energies (15 atoms, 36 k-points, bands at 31 k-points): 12 s on 4 vCPUs (Intel Xeon).", "r²SCAN single point with band energies, 4 runs (15 atoms, 36 k-points): from 7 s (bands at 126 k-points) to 32 s (bands at 320 k-points) on 16 vCPUs, summing to 87 s.", "BoltzTraP2, band interpolation and Boltzmann transport (15 atoms, 2 bands, 293 irreducible k-points): 3 s on 4 vCPUs (AMD EPYC).", "Together these used 24 vCPU-minutes."]}}